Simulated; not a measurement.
{"formula": "Cs2KUSe4", "space_group": "P2/m", "property": "altermagnetism and spin splitting", "method": {"name": "r²SCAN+rVV10", "program": "dft", "known_error": "Its classing of a given order agreed with a second analysis for all 137 antiferromagnets in our tests, so it is as sure as the calculated order and structure."}, "notes": ["The values leave out spin–orbit coupling.", "The remaining notes are on the crystal's structure and ground state.", "A partly filled 5f shell has several states in r²SCAN, and a calculation can end in one that is up to 0.1 eV per atom above the lowest, with another gap and another ranking of the magnetic orders.", "The moments on uranium are the spins alone, without the orbital moment, which opposes the spin and is usually as large or larger. The real moments on uranium, and their order, may be quite different, or they may vanish.", "r²SCAN puts the filled 5f levels of uranium too high and the empty ones too low, so the real gap may be much wider than r²SCAN's.", "With spin–orbit coupling a gap in r²SCAN+rVV10 is usually too narrow, so it needn't be nearer the real one than the gap without.", "r²SCAN+rVV10 can choose the wrong magnetic order, or give one to a crystal that really has none."], "values": {"is_altermagnet": false, "largest_spin_moment_within_a_sphere_μB": 1.33}, "structure": {"cell": {"a": 7.902, "b": 4.367, "c": 8.554, "beta": 106.92}, "sites": [["Cs", "1a", 0, 0, 0], ["Cs", "1e", 0.5, 0.5, 0], ["K", "1f", 0, 0.5, 0.5], ["U", "1g", 0.5, 0, 0.5], ["Se", "2m", 0.2852, 0, 0.6895], ["Se", "2n", 0.3046, 0.5, 0.3164]], "relaxed_in": "r²SCAN+rVV10", "starting_structure": "a calculated one from the Alexandria database"}, "ground_state": {"method": "r²SCAN+rVV10", "program": "dft", "energy_above_hull_meV_per_atom": 20, "magnetic_order": "antiferromagnetic"}, "notes_on_the_results": {"notes": ["In the calculated order, spins are opposed in all of the U–U pairs at 4.37 Å. The real crystal's pattern can be another.", "It isn't an altermagnet, since a translation takes one spin's atoms to the other's, which makes the two spins' bands the same at every k-point. None of the orders that were searched is one."]}}